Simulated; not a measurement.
{"formula": "TaOI2", "space_group": "C2/m", "property": "point defect", "of": {"defect": "N on O's site"}, "method": {"name": "HSE06 supercell at one k-point, with the atoms held where r²SCAN+rVV10 left them after a search in PBEsol, and corrected for its size", "program": "VASP 6.6.1, with our DFT code for the band gap and the permittivities, and pydefect 0.10.1 for the correction", "known_error": "Only two deep acceptors' levels were checked, which were 0.06 and 0.13 eV deeper than measured."}, "notes": ["Charges from +1 to −1 were calculated, in a supercell of 48 atoms whose images lie 10.9 Å apart. There, at one mean-value k-point, away from Γ, VASP relaxed ten defect structures with PBEsol, and then, with r²SCAN+rVV10, the best at each charge that the defect held. A relaxation stops, often at its first step in the second functional, once it is predicted to gain under 4 meV more in the first or 8 meV in the second, and that gain is counted. One that runs out of steps may have up to 50 meV left. The size correction (after Kumagai and Oba) uses a static permittivity of 6 to 43 by axis.", "Only the nearest neighbours are listed, so longer bonds may be left out.", "The remaining notes are on the crystal's structure and ground state.", "The gap of a halide in r²SCAN+rVV10 is typically 25 to 35% too narrow, by our tests."], "structure": {"cell": {"a": 15.443, "b": 3.864, "c": 7.461, "beta": 105.29}, "sites": [["Ta", "4i", 0.0004, 0, 0.2945], ["O", "4i", 0.5007, 0, 0.2874], ["I", "4i", 0.1263, 0, 0.0679], ["I", "4i", 0.1547, 0, 0.5863]], "relaxed_in": "r²SCAN+rVV10", "starting_structure": "a measured one from the Crystallography Open Database"}, "values": {"host_band_gap_eV": 1.68, "stable_charges": [0, -1], "transition_levels": [{"charges": "0/-1", "above_valence_band_eV": 0.58, "below_conduction_band_eV": 1.1}]}, "ground_state": {"method": "r²SCAN+rVV10", "program": "our DFT code", "energy_above_hull_meV_per_atom": 0, "magnetic_order": "none"}, "notes_on_the_results": {"notes": ["VASP then ran HSE06 on three of the defect's structures and on the perfect cell, with the atoms held. Those are the states that were stable in r²SCAN or might become so, and the hybrid hasn't tested any other charge. The valence-band top is the perfect cell's highest level, moved by r²SCAN's step from its k-point to the true top, and the gap of 1.7 eV is HSE06's by our DFT code. These values leave out spin–orbit coupling, which narrows the ground state's gap by 0.04 eV.", "As the Fermi level rises through the gap, the defect's charge goes from 0 to −1. (0/−1) lies 0.58 eV above the valence-band top and 1.10 eV below the conduction-band bottom. No positive state was found to be stable in the gap.", "Counting from the valence-band top, the study from r²SCAN+rVV10's energies, in the same gap, has (0/−1) at 0.59 eV.", "At a charge of −1, it has 2 Ta at 1.90 Å, where O had 2 Ta at 1.93 Å. At a charge of 0, with one unpaired electron and 87% of the atoms' spin on two Ta, it has 2 Ta at 1.86 to 1.95 Å, where O had 2 Ta at 1.93 Å."]}, "run_times": {"this_property": ["Our DFT code, r²SCAN single point (8 atoms, 48 k-points): 9 s on 4 vCPUs (Intel Xeon Platinum 8375C).", "Our DFT code, r²SCAN single point (8 atoms, 200 k-points): 3 s on one H100 GPU.", "Our DFT code, r²SCAN single point with band energies, 4 runs (8 atoms): from 5 s (48 k-points, bands at 10 k-points) to 16 s (48 k-points, bands at 109 k-points) on 4 vCPUs, summing to 38 s.", "Our DFT code, HSE06 single point with band energies (8 atoms, 80 k-points, bands at 4 k-points): 2.5 min on 16 vCPUs (AMD EPYC).", "Our DFT code, r²SCAN DFPT Γ-point phonons, permittivity and Born charges with their ground state (8 atoms, 120 k-points, further k-points of its own for the field's response): 5 s on one H100 GPU.", "pydefect, finite-size charge corrections, 25 runs: 2 to 3 s each on 4 vCPUs, summing to 60 s.", "Its runs, timed or not, include those on the perfect crystal, and the semilocal search for the defect's structures."]}}